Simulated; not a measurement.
{"conductor": "Ru (hcp)", "space_group": "P6_3/mmc (194)", "shape": "a free-standing (0001) film", "atoms_in_the_bare_cut's_repeat": "Ru5", "cover_on_the_upper_face": "N", "nominal_thickness_nm_at_r²SCAN's_lattice": 1.07, "series": ["The (0001) films of Ru (hcp), with N on the upper face", "Covers on the 1.07 nm (0001) film of Ru (hcp)"], "about": "The ballistic conductance counts the channels that are open along the current, with the atoms at rest. It's the most that this perfect periodic structure could pass, with ideal contacts, and isn't a resistivity: a real line conducts far less once it's longer than a mean free path, and roughness can scatter its surface's states most.", "method": "Plane-wave PAW DFT in VASP, in r²SCAN, PBEsol and RPBE, at 450 eV, with the datasets N and Ru_pv, about 13 Å of vacuum and no dipole correction. The structure is r²SCAN's, and in PBEsol and RPBE it's scaled evenly to that method's own bulk volume, without being relaxed again. The self-consistent run, which gives the work function, has a Gaussian smearing of 0.06 eV, and k-points that span 60 Å or more. In its fixed potential we took the bands and their slopes at 1490 k-points in r²SCAN, on a mesh that is 3 times as fine near the Fermi level. Our own script then continued each level linearly across its cell of that mesh, found the chemical potential at 300 K, and averaged the number of open channels over the electrons' energies. The bulk's values are calculated likewise, along the same direction. The nominal thickness is that of a layer that holds the conductor's atoms at the bulk's mean volume for an atom. The adsorption energy is over the bare film and half of a molecule of N2, at 0 K and with no zero-point energy, so a negative one binds. 1 fΩ m² is 10⁻¹⁵ Ω m², and one quantum is 77.5 µS.", "structure_found_by": "It's a flat cut through the crystal. It keeps r²SCAN's bulk lattice along its plane, in the shortest repeat. PBEsol relaxed all its atoms, both as cut and from a shaken start with no symmetry. The shaken one ended no lower, to within 4 meV, so r²SCAN then relaxed the other. Longer repeats and other packings weren't searched, so it needn't be the lowest form, and a real film might reconstruct or break up. One N atom in each 2 of those repeats was then set on the upper face at 6 places in turn, and the whole film was shaken and relaxed in PBEsol. Those ended up to 0.49 eV apart, and r²SCAN relaxed the lowest, in any symmetry that it nearly had and that cost it no energy. Other coverages, other orders and starts beneath the face weren't tried. The cover has one atom in every 2 repeats of the bare film, or 7.9 per nm². It's perfectly ordered, so it changes the bands but scatters nothing. Its atoms lie 2.7 Å apart, in rows that are 4.7 Å apart and run at 60° to [11-20] and 30° to [1-100]. r²SCAN's relaxation has 0.1 eV of smearing, and k-points that span 40 Å or more. With those it also tried a start with parallel moments and one with mixed signs. No moment of 0.1 μB stayed that lowers the cell by 3 meV, so the final runs start with no spin.", "tests": "Our sums gave free electrons' exact conductance within 1% in one, two and three dimensions, but they can miscount at a node or a small gap, usually upwards, unless the mesh there is very fine. Several metals' bulk conductances are within about 1% of those that a second code, our DFT code, gave by another method, and CoSi's and CuAl2's within 3%. A finer mesh moved most tested bulks' by at most about 1%. In seven films, of Cu, Ru, Mo, NiAl, MoP, CoSi and NbAs, a cutoff of 600 eV, 5 Å more vacuum, denser k-points or a finer mesh for the bands moved r²SCAN's conductance by at most 1.1%, its excess energy by 0.4% and its work function by 0.03 eV (0.7%). ", "lab_check": "The conductance hasn't been checked against measurements. The work functions missed our check, on 24 clean faces of ten elements, in films of 1.5 nm or more, against Derry, Kern and Worth's recommended values (as arXiv:1902.07811 quotes them). On average r²SCAN's were 0.28 eV (5.9%) off, PBEsol's 0.20 eV (4.2%) and RPBE's 0.41 eV (8.7%), mostly too low, where our mark was 5%. Their changes between faces were 38 to 43% off, against a mark of 35%, though about 89% had the right sign.", "results": {"r²SCAN": {"ballistic_conductance_along": {"[11-20]": {"in_quanta_of_2e2_over_h_per_nm_of_width": 16.9, "per_area_of_the_cross_section_per_fOhm_m2": 1.23, "the_bulk's_per_fOhm_m2": 1.46, "over_the_bulk's": 0.841, "over_the_bare_film's": 0.695, "quanta_with_the_chemical_potential_shifted_by_eV": {"-0.2": 16.3, "-0.1": 16.5, "+0.1": 16.6, "+0.2": 17.1}, "conductivity_over_the_bulk's_if_all_states_had_one_lifetime": 0.57}, "[1-100]": {"in_quanta_of_2e2_over_h_per_nm_of_width": 18.6, "per_area_of_the_cross_section_per_fOhm_m2": 1.35, "the_bulk's_per_fOhm_m2": 1.41, "over_the_bulk's": 0.962, "over_the_bare_film's": 0.779, "quanta_with_the_chemical_potential_shifted_by_eV": {"-0.2": 17.3, "-0.1": 18.1, "+0.1": 18.5, "+0.2": 18.8}, "conductivity_over_the_bulk's_if_all_states_had_one_lifetime": 0.652}}, "density_of_states_at_the_chemical_potential_per_eV_and_atom_of_the_conductor": 0.998, "the_bulk's_density_of_states": 0.771, "mean_of_the_two_faces'_work_functions_eV": 5.48, "adsorption_energy_eV_per_atom": -0.73}, "PBEsol": {"lengths_scaled_by": 0.9942, "ballistic_conductance_along": {"[11-20]": {"in_quanta_of_2e2_over_h_per_nm_of_width": 17.1, "per_area_of_the_cross_section_per_fOhm_m2": 1.25, "the_bulk's_per_fOhm_m2": 1.47, "over_the_bulk's": 0.852, "over_the_bare_film's": 0.693, "quanta_with_the_chemical_potential_shifted_by_eV": {"-0.2": 16.4, "-0.1": 16.7, "+0.1": 16.8, "+0.2": 17.3}, "conductivity_over_the_bulk's_if_all_states_had_one_lifetime": 0.576}, "[1-100]": {"in_quanta_of_2e2_over_h_per_nm_of_width": 18.9, "per_area_of_the_cross_section_per_fOhm_m2": 1.38, "the_bulk's_per_fOhm_m2": 1.42, "over_the_bulk's": 0.974, "over_the_bare_film's": 0.776, "quanta_with_the_chemical_potential_shifted_by_eV": {"-0.2": 17.4, "-0.1": 18.3, "+0.1": 18.7, "+0.2": 18.9}, "conductivity_over_the_bulk's_if_all_states_had_one_lifetime": 0.659}}, "density_of_states_at_the_chemical_potential_per_eV_and_atom_of_the_conductor": 1.02, "the_bulk's_density_of_states": 0.777, "mean_of_the_two_faces'_work_functions_eV": 5.53, "adsorption_energy_eV_per_atom": -0.92}, "RPBE": {"lengths_scaled_by": 1.0099, "ballistic_conductance_along": {"[11-20]": {"in_quanta_of_2e2_over_h_per_nm_of_width": 16.9, "per_area_of_the_cross_section_per_fOhm_m2": 1.22, "the_bulk's_per_fOhm_m2": 1.43, "over_the_bulk's": 0.849, "over_the_bare_film's": 0.701, "quanta_with_the_chemical_potential_shifted_by_eV": {"-0.2": 16.1, "-0.1": 16.5, "+0.1": 16.6, "+0.2": 17.5}, "conductivity_over_the_bulk's_if_all_states_had_one_lifetime": 0.572}, "[1-100]": {"in_quanta_of_2e2_over_h_per_nm_of_width": 18.6, "per_area_of_the_cross_section_per_fOhm_m2": 1.34, "the_bulk's_per_fOhm_m2": 1.38, "over_the_bulk's": 0.968, "over_the_bare_film's": 0.783, "quanta_with_the_chemical_potential_shifted_by_eV": {"-0.2": 17.1, "-0.1": 18.0, "+0.1": 18.4, "+0.2": 19.0}, "conductivity_over_the_bulk's_if_all_states_had_one_lifetime": 0.652}}, "density_of_states_at_the_chemical_potential_per_eV_and_atom_of_the_conductor": 1.1, "the_bulk's_density_of_states": 0.845, "mean_of_the_two_faces'_work_functions_eV": 5.27, "adsorption_energy_eV_per_atom": -0.34}}, "agreement_on_the_conductance_per_area": {"[11-20]": {"range_across_methods_as_percent_of_their_mean": 3, "it_is": "below the bulk's in every method"}, "[1-100]": {"range_across_methods_as_percent_of_their_mean": 3, "it_is": "within 3% of the bulk's in at least one method"}}, "inside_the_film": {"about": "In r²SCAN. The shares of the conductance along [11-20] weigh each state by its projections on the atoms' spheres, which favour d orbitals.", "layers": 5, "spacings_of_the_top_layers_in_the_bulk_and_here_A": [[2.132, 2.13], [2.132, 2.171], [2.132, 2.13]], "the_cover": {"atoms_per_nm2": 7.9, "height_over_the_conductor's_highest_atom_A": 1.05, "bonds_within_1.25_times_its_shortest_A": {"Ru": [1.89, 1.94, 1.94]}, "percent_of_the_conductance": 1.5}, "percent_of_the_conductance_by_layer_from_the_top": [["Ru2", 19.5], ["Ru2", 19.2], ["Ru2", 17.8], ["Ru2", 16.9], ["Ru2", 25.2]]}, "structure_in_r²SCAN": {"repeat_A": [[4.063, 2.3458, 0.0], [-1.3543, 2.3458, 0.0]], "currents'_directions": {"[11-20]": [1.0, 0.0, 0.0], "[1-100]": [0.0, -1.0, 0.0]}, "atoms_A": [["Ru", 1.368, 0.791, 7.538], ["Ru", 2.727, 1.575, 9.586], ["Ru", 1.367, 0.79, 11.688], ["Ru", 2.744, 1.585, 13.888], ["Ru", 1.319, 0.763, 15.988], ["Ru", 2.709, 3.129, 7.536], ["Ru", 4.067, 3.913, 9.59], ["Ru", 2.729, 3.141, 11.749], ["Ru", 4.077, 3.919, 13.891], ["Ru", 2.744, 3.149, 16.05], ["N", 2.636, 1.523, 17.104]]}, "run_times": ["r²SCAN relaxation of a bulk crystal, in VASP, 2 runs (2 atoms): 24 to 67 s each on 16 vCPUs (AMD EPYC).", "r²SCAN bands of a bulk crystal, in VASP (2 atoms): 178 s on 16 vCPUs (AMD EPYC).", "PBEsol relaxation of a bulk crystal, in VASP, 2 runs (2 atoms): 9 to 29 s each on 16 vCPUs (AMD EPYC).", "PBEsol bands of a bulk crystal, in VASP (2 atoms): 74 s on 16 vCPUs (AMD EPYC).", "RPBE relaxation of a bulk crystal, in VASP, 2 runs (2 atoms): 18 to 44 s each on 16 vCPUs (AMD EPYC, Intel Xeon).", "RPBE bands of a bulk crystal, in VASP (2 atoms): 67 s on 16 vCPUs (AMD EPYC).", "PBEsol relaxation of a film, in VASP, 9 runs (5 to 11 atoms): 49 to 1,464 s each on 16 vCPUs (AMD EPYC, Intel Xeon).", "r²SCAN relaxation of a film, in VASP, 2 runs (5 to 11 atoms): 162 to 898 s each on 16 vCPUs (AMD EPYC).", "r²SCAN single point of a film, in VASP, 5 runs (5 to 11 atoms): 166 to 1,308 s each on 16 vCPUs (AMD EPYC, Intel Xeon).", "r²SCAN bands of a film, in VASP, 2 runs (5 to 11 atoms): 1,468 to 7,607 s each on 16 vCPUs (AMD EPYC).", "r²SCAN single point of a bulk crystal, in VASP (2 atoms): 41 s on 16 vCPUs (AMD EPYC).", "PBEsol bands of a film, in VASP, 2 runs (5 to 11 atoms): 755 to 6,156 s each on 16 vCPUs (AMD EPYC).", "PBEsol single point of a bulk crystal, in VASP (2 atoms): 17 s on 16 vCPUs (AMD EPYC).", "RPBE bands of a film, in VASP, 2 runs (5 to 11 atoms): 357 to 5,285 s each on 16 vCPUs (AMD EPYC).", "RPBE single point of a bulk crystal, in VASP (2 atoms): 25 s on 16 vCPUs (Intel Xeon).", "PBEsol relaxation of a film, in VASP, which ended unfinished (11 atoms): 2,104 s on 16 vCPUs (AMD EPYC).", "r²SCAN relaxation of a molecule, in VASP, 2 runs (2 atoms): 21 to 35 s each on 16 vCPUs (AMD EPYC).", "r²SCAN single point of a molecule, in VASP (2 atoms): 20 s on 16 vCPUs (AMD EPYC).", "PBEsol single point of a film, in VASP (5 atoms): 108 s on 16 vCPUs (Intel Xeon).", "PBEsol relaxation of a molecule, in VASP, 2 runs (2 atoms): 8 to 25 s each on 16 vCPUs (AMD EPYC, Intel Xeon).", "PBEsol single point of a molecule, in VASP (2 atoms): 11 s on 16 vCPUs (AMD EPYC).", "RPBE single point of a film, in VASP (5 atoms): 197 s on 16 vCPUs (Intel Xeon).", "RPBE relaxation of a molecule, in VASP, 2 runs (2 atoms): 7 to 18 s each on 16 vCPUs (AMD EPYC, Intel Xeon).", "RPBE single point of a molecule, in VASP (2 atoms): 19 s on 16 vCPUs (AMD EPYC)."]}